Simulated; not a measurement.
{"formula": "Y2AgSn", "space_group": "P2_1/m", "property": "electric field gradients and quadrupole couplings", "method": {"name": "r²SCAN", "program": "dft", "known_error": "In our tests on 74 crystals, none a known magnet or with a U, 83 quadrupole couplings lay typically 10% from the measured ones, but small ones can be far off, and in four salts with nearly degenerate d orbitals Fe's Mössbauer splittings were mostly 1.6 to 3 times too large."}, "notes": ["The gradients are for atoms at rest. Vzz is the tensor's principal value of largest size. A site's number counts its element's sites in the structure's order.", "Spin–orbit coupling is left out, which can move the gradients at and beside Sn. In our tests it moved some heavy elements' by next to nothing, and Bi's in Bi₂Se₃ by over half.", "The gradients are those of the magnetic state, whose order, uneven filling of the orbitals or slight distortion can give a site a gradient or an asymmetry that the structure's symmetry forbids. Where it makes a site's atoms differ, the largest is given.", "The remaining notes are on the crystal's structure and ground state.", "r²SCAN can give a metal moments that are too large, or that the real one lacks, and can choose the wrong order."], "caution": "Some of these results are doubtful; see the notes after them.", "structure": {"cell": {"a": 6.19, "b": 4.539, "c": 7.923, "beta": 108.99}, "sites": [["Y", "2e", 0.2037, 0.25, 0.4352], ["Y", "2e", 0.2014, 0.25, 0.914], ["Ag", "2e", 0.6539, 0.25, 0.2869], ["Sn", "2e", 0.6595, 0.25, 0.7917]], "relaxed_in": "r²SCAN", "starting_structure": "a calculated one from the Alexandria database"}, "values": {"sites": {"Y1": {"Vzz_1e21_V_per_m2": 1.43, "asymmetry": 0.59}, "Y2": {"Vzz_1e21_V_per_m2": -1.31, "asymmetry": 0.57}, "Ag": {"Vzz_1e21_V_per_m2": 12.7, "asymmetry": 0.46, "Vzz_axis": "along c"}, "Sn": {"Vzz_1e21_V_per_m2": -1.15, "asymmetry": 0.42}}}, "ground_state": {"method": "r²SCAN", "program": "dft", "energy_above_hull_meV_per_atom": 49, "magnetic_order": "ferromagnetic"}, "notes_on_the_results": {"notes": ["By Löwdin's projections, Ag's d orbitals hold 9.75 electrons, and dxy + dx²−y² − (dxz + dyz)/2 − dz² is −0.03, with z along the axis of Vzz. These counts move charge from anions to cations, so they compare only between sites with like neighbours, and to about 0.03 electron. A positive imbalance makes Vzz more positive, but uneven p orbitals, which aren't counted, often outweigh it.", "At Y1, Y2 and Sn, a coarser mesh of k-points may change the gradient by up to a quarter, or by 0.04 × 10²¹ V/m² where it is small."]}, "run_times": {"this_property": ["r²SCAN single point with electric field gradients, 2 runs (8 atoms, spin-polarised): 63 s (864 k-points) and 2.3 min (1,836 k-points) on 16 vCPUs (AMD EPYC).", "r²SCAN single point (8 atoms, 480 k-points, spin-polarised): 42 s on 16 vCPUs (AMD EPYC).", "Together these used 65 vCPU-minutes."]}}